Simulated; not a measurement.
{"formula": "CdAs2O6", "space_group": "P-31m", "property": "infrared spectrum", "method": {"name": "r²SCAN, from the harmonic vibrations at Γ and the Born charges", "program": "dft", "known_error": "In our tests of r²SCAN on 200 measured infrared and Raman lines of 41 crystals, half of the frequencies were within 1.6% and nine in ten within 7%, soft ones worst, but no intensity was compared with a measurement."}, "notes": ["By symmetry, the optical modes are 2A1g + 4Eg, seen in Raman spectra alone; 3A2u + 4Eu, seen in infrared spectra alone; and A1u + 2A2g, seen in neither.", "Only a few kinds of bond are examined in naming a mode's motion, so it may also stretch others.", "The lines are at their harmonic, transverse frequencies. Stability away from Γ wasn't calculated. Intensities are areas, averaged over directions and for a mole of the formula as it's written. A relative one has the largest as 100, and is null where symmetry forbids the line. Brackets give the direction of the field that is absorbed. Only the main shares of the kinetic energy are given.", "The remaining notes are on the crystal's structure and ground state.", "The gap in r²SCAN is typically 20 to 30% too narrow, by our tests."], "values": {"infrared_active_lines": 7, "strongest_line_cm-1": 534, "its_intensity_km_per_mol": 2984, "total_intensity_km_per_mol": 5951, "highest_polar_longitudinal_frequency_cm-1": 773, "lines": [{"frequency_cm-1": 134, "symmetry": "Eu (⊥ c)", "relative_intensity": 5, "raman_active": false, "kinetic_energy": "Cd 68%, As 20%"}, {"frequency_cm-1": 144, "symmetry": "A2u (∥ c)", "relative_intensity": 5, "raman_active": false, "kinetic_energy": "Cd 62%, O 26%"}, {"frequency_cm-1": 201, "symmetry": "A2g", "relative_intensity": null, "raman_active": false, "kinetic_energy": "As 96%"}, {"frequency_cm-1": 281, "symmetry": "Eg", "relative_intensity": null, "raman_active": true, "kinetic_energy": "O 98%"}, {"frequency_cm-1": 348, "symmetry": "A2u (∥ c)", "relative_intensity": 0, "raman_active": false, "kinetic_energy": "O 85%"}, {"frequency_cm-1": 358, "symmetry": "Eu (⊥ c)", "relative_intensity": 52, "raman_active": false, "kinetic_energy": "O 79%, As 21%"}, {"frequency_cm-1": 397, "symmetry": "A1g", "relative_intensity": null, "raman_active": true, "kinetic_energy": "O 100%"}, {"frequency_cm-1": 410, "symmetry": "Eg", "relative_intensity": null, "raman_active": true, "kinetic_energy": "As 93%"}, {"frequency_cm-1": 526, "symmetry": "Eg", "relative_intensity": null, "raman_active": true, "kinetic_energy": "O 97%", "motion": "stretches As–O"}, {"frequency_cm-1": 534, "symmetry": "Eu (⊥ c)", "relative_intensity": 100, "raman_active": false, "kinetic_energy": "O 82%, As 17%", "motion": "stretches As–O"}, {"frequency_cm-1": 610, "symmetry": "Eu (⊥ c)", "relative_intensity": 0, "raman_active": false, "kinetic_energy": "O 100%", "motion": "stretches As–O"}, {"frequency_cm-1": 638, "symmetry": "A2g", "relative_intensity": null, "raman_active": false, "kinetic_energy": "O 96%", "motion": "stretches As–O"}, {"frequency_cm-1": 653, "symmetry": "A2u (∥ c)", "relative_intensity": 37, "raman_active": false, "kinetic_energy": "O 62%, As 38%", "motion": "stretches As–O"}, {"frequency_cm-1": 704, "symmetry": "A1u", "relative_intensity": null, "raman_active": false, "kinetic_energy": "O 100%", "motion": "stretches As–O"}, {"frequency_cm-1": 746, "symmetry": "A1g", "relative_intensity": null, "raman_active": true, "kinetic_energy": "O 100%", "motion": "stretches As–O"}, {"frequency_cm-1": 753, "symmetry": "Eg", "relative_intensity": null, "raman_active": true, "kinetic_energy": "O 98%", "motion": "stretches As–O"}]}, "structure": {"cell": {"a": 4.845, "c": 4.903}, "sites": [["Cd", "1a", 0, 0, 0], ["As", "2d", "1/3", "2/3", 0.5], ["O", "6k", 0.3757, 0, 0.2915]], "relaxed_in": "r²SCAN", "starting_structure": "a measured one from the Crystallography Open Database"}, "ground_state": {"method": "r²SCAN", "program": "dft", "energy_above_hull_meV_per_atom": 0, "magnetic_order": "none"}, "notes_on_the_results": {"notes": ["The Born charges, as means over directions and each element's atoms, are 2.71 for Cd, 4.32 for As and −1.89 for O. A line's dipole needn't follow from the mean Born charges, since their principal values run from 3.05 to 4.95 for As and from −2.44 to −1.16 for O."]}, "run_times": {"this_property": ["r²SCAN DFPT Γ-point phonons, permittivity and Born charges with their ground state (9 atoms, 5×5×5 k-mesh, further k-points of its own for the field's response): 20 s on 16 vCPUs (AMD EPYC)."]}}